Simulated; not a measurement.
{"formula": "Ti3Ir3Al2", "space_group": "R3m", "property": "relaxed structure and formation energy", "method": {"name": "r²SCAN", "program": "our DFT code", "known_error": "On alloys and other crystals with few anions or none in our tests, it missed measured formation enthalpies by 0.05 eV per atom and volumes by 1.5% on average. Its competing phases and elements may have used one too. Put on one zero, their energies agreed within 0.13 meV per atom in nine of ten, but about one magnetic run in fifty ended in another state."}, "notes": ["A learned potential took the relaxation's first steps, and DFT finished it. No distortion of lower symmetry was looked for, except any that an order of spins or orbitals brings, so the crystal may be unstable against one.", "The values with spin–orbit coupling rest on a further run, with no atom moved and the spins started along c. All the others leave it out. In our tests on six compounds, our DFT code and VASP differed by 0.01 eV per atom on average in the coupling's effect on the formation energy.", "The hull is built from a list of measured and predicted phases of these elements, in the same method. Most of those were relaxed by a learned potential and then loosely by DFT, which in a few left the potential's cell as it was.", "In our tests the cohesive energies of 22 transition metals missed by 0.4 eV per atom on average, and a compound carries its elements' errors in proportion.", "A label such as Ti1 counts that element's sites, in the structure's order.", "The formation energy is relative to ω-Ti (lower in r²SCAN than its usual form), fcc Ir and fcc Al.", "Our list of phases has no other structure of this formula, so none was compared.", "Its gap is called direct or indirect in the zone of the magnetic cell, which is twice as large as the crystal's primitive cell and folds its bands.", "r²SCAN can choose the wrong magnetic order, or give one to a crystal that really has none."], "caution": "Some of these results are doubtful; see the notes after them.", "values": {"formation_energy_eV_per_atom": -0.962, "energy_above_hull_meV_per_atom": 19, "cohesive_energy_eV_per_atom": 6.29, "band_gap_eV": 0.09, "gap_is_direct": false, "least_direct_gap_eV": 0.54, "density_g_per_cm3": 11.03, "volume_Å3_per_atom": 14.57, "magnetic_order": "antiferromagnetic", "kind_of_order_is_decided_in_this_method": true, "net_moment_μB_per_formula_unit": 0.0, "formation_energy_with_spin_orbit_eV_per_atom": -0.949, "band_gap_with_spin_orbit_eV": 0.0, "dimensions_of_bonding": 3, "is_polar": true, "nearest_neighbours_Å": {"Ir–Al": 2.6, "Ti–Ir": 2.65, "Ti–Ti": 2.67}, "neighbours": {"Ti1": "7 Ir (4 at 2.65 and 3 at 2.67 Å), 1 Ti at 2.69 Å and 6 Al (3 at 3.04 and 3 at 3.05 Å)", "Ti2": "4 Ti (3 at 2.67 and 1 at 2.69 Å), 4 Al (3 at 2.68 and 1 at 2.73 Å) and 6 Ir at 3.08 Å", "Ti3": "5 Ir (3 at 2.65, 1 at 2.66 and 1 at 2.71 Å), 3 Ti at 2.67 Å and 6 Al (3 at 3.09 and 3 at 3.13 Å)", "Ir1": "4 Al (1 at 2.62 and 3 at 2.64 Å), 7 Ti (3 at 2.67, 1 at 2.71 and 3 at 3.08 Å) and 3 Ir at 3.07 Å", "Ir2": "4 Al (1 at 2.60 and 3 at 2.65 Å), 4 Ti (3 at 2.65 and 1 at 2.66 Å) and 6 Ir (3 at 3.07 and 3 at 3.08 Å)", "Ir3": "7 Ti (4 at 2.65 and 3 at 3.08 Å), 4 Al (3 at 2.68 and 1 at 2.75 Å) and 3 Ir at 3.08 Å", "Al1": "7 Ir (1 at 2.62, 3 at 2.65 and 3 at 2.68 Å) and 7 Ti (1 at 2.73, 3 at 3.04 and 3 at 3.09 Å)", "Al2": "5 Ir (1 at 2.60, 3 at 2.64 and 1 at 2.75 Å) and 9 Ti (3 at 2.68, 3 at 3.05 and 3 at 3.13 Å)"}, "lowest_mixture_of_other_formulas": [{"formula": "Ti13Ir8Al9", "space_group": "R3m", "share_of_atoms": 0.536, "formation_energy_eV_per_atom": -0.921, "structure_is_by_analogy": true}, {"formula": "Ir2TiAl", "space_group": "I4/mmm", "share_of_atoms": 0.304, "formation_energy_eV_per_atom": -1.078, "structure_is_from": "OQMD"}, {"formula": "Ti5Ir6Al", "space_group": "Immm", "share_of_atoms": 0.161, "formation_energy_eV_per_atom": -0.998, "structure_is_from": "Alexandria"}], "energy_above_that_mixture_meV_per_atom": 19}, "structure": {"cell": {"a": 4.342, "c": 21.417}, "sites": [["Ti", "3a", 0, 0, 0], ["Ti", "3a", 0, 0, 0.1258], ["Ti", "3a", 0, 0, 0.5021], ["Ir", "3a", 0, 0, 0.3756], ["Ir", "3a", 0, 0, 0.6262], ["Ir", "3a", 0, 0, 0.8762], ["Al", "3a", 0, 0, 0.2532], ["Al", "3a", 0, 0, 0.7477]], "relaxed_in": "r²SCAN", "before_relaxation": {"source": "a calculated one from the Alexandria database", "space_group": "R3m", "cell": {"a": 4.365, "c": 21.503}, "sites": [["Ti", "3a", 0, 0, 0], ["Ti", "3a", 0, 0, 0.1261], ["Ti", "3a", 0, 0, 0.5021], ["Ir", "3a", 0, 0, 0.3767], ["Ir", "3a", 0, 0, 0.6266], ["Ir", "3a", 0, 0, 0.8757], ["Al", "3a", 0, 0, 0.2536], ["Al", "3a", 0, 0, 0.7483]]}}, "notes_on_the_results": {"notes": ["The relaxed crystal is itself among the listed phases, one from Alexandria.", "With spin–orbit coupling any gap is at most 0.05 eV.", "Calculated moments can open a gap as narrow as this crystal's in one that is really a metal, as r²SCAN's do in TaSe₂, though a real gap may also be wider."]}, "run_times": {"relaxation_and_ground_state": ["The learned potential PET-MAD, first guess at the structure, which DFT may not use (8 atoms): 16 s on 4 vCPUs (AMD EPYC).", "Our DFT code, r²SCAN single point, 8 runs: from 5 s (8 atoms, 256 k-points, light settings) to 82 s (16 atoms, 128 k-points, spin-polarised, light settings) on 4 vCPUs, summing to 5.0 min.", "Our DFT code, r²SCAN single point, 2 runs (spin-polarised): 19 s (16 atoms, 432 k-points) and 43 s (32 atoms, 64 k-points, light settings) on 16 vCPUs (AMD EPYC).", "Our DFT code, r²SCAN relaxation (8 atoms, 392 k-points, spin-polarised, 6 steps): 30 s on 4 vCPUs (AMD EPYC 9R45).", "Our DFT code, r²SCAN single point, 2 runs (spin-polarised, light settings): 17 s (16 atoms, 128 k-points) and 51 s (8 atoms, 256 k-points) on 4 vCPUs.", "Our DFT code, r²SCAN single point with band energies, 2 runs (16 atoms, spin-polarised): 15 s (128 k-points, bands at 11 k-points) and 3.6 min (432 k-points, bands at 112 k-points) on 4 vCPUs.", "Our DFT code, r²SCAN single point with band energies (16 atoms, 432 k-points, bands at 12 k-points, spin-polarised): 15 s on 16 vCPUs (AMD EPYC).", "Our DFT code, r²SCAN+SOC single point with band energies (16 atoms, 128 k-points, bands at 11 k-points): 9.8 min on 4 vCPUs (Intel Xeon Platinum 8259CL).", "Together these used 1.7 vCPU-hours."]}}